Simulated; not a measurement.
{"formula": "RbCl", "space_group": "Fm-3m", "property": "the electronic and static permittivities, Born charges and optical vibrations at Γ", "method": {"name": "the dielectric response, starting from the crystal as relaxed in PBEsol", "program": "our DFT code", "run_in": "PBEsol", "as_run": ["Our DFT code calculated the response to a field and the vibrations at Γ by perturbation theory in PBEsol, for the relaxed crystal."], "by_quantity": ["birefringence: PBEsol, of the electrons alone, at long wavelengths; in size", "refractive index: PBEsol, of the electrons alone, at long wavelengths"], "in_general": "Perturbation theory gives the electronic permittivity and, except in most magnets, the Born charges. Where it can't take the ground state's functional, another stands in. Harmonic vibrations give the ions' part. Against measurements, r²SCAN's electronic permittivity was typically 5% off (HSE06's 2%), at worst 31% high or 66% low, and the top frequency 3%. Across 120 crystals, r²SCAN's static permittivity was typically 4% off below 20, and 21% above. Our DFT code gives the electrons' response and force constants. A repeat uses VASP. Our own scripts take slopes where runs give only forces or Berry phases, impose symmetry and sum rules, find the modes, and apply Gonze and Lee's formulas."}, "notes": ["Our DFT code calculated the response to a field and the vibrations at Γ by perturbation theory in PBEsol, for the relaxed crystal."], "structure": {"cell": {"a": 6.543}, "sites": [["Rb", "4a", 0, 0, 0], ["Cl", "4b", 0.5, 0.5, 0.5]], "relaxed_in": "PBEsol", "starting_structure": "a measured one from the Crystallography Open Database"}, "values": {"electronic_permittivity": 2.39, "static_permittivity": 5.4, "refractive_index": 1.546, "birefringence": 0, "lowest_optical_vibration_at_Γ_in_cm⁻¹": 113, "highest_vibration_at_Γ_without_the_longitudinal_shift_in_cm⁻¹": 113, "highest_vibration_at_Γ_with_the_longitudinal_shift_in_cm⁻¹": 169}, "notes_on_the_results": {"notes": ["Electronic permittivity ε∞, with the ions held: 2.39. Well below the gap and above the vibrations, the mean gives a refractive index of 1.546.", "Born charges in e, as means over directions: Rb +1.17, Cl −1.17.", "Static permittivity, with the ions free and the cell held: 5.38. The ions' part comes from the vibration at 113 cm⁻¹, whose kinetic energy is 71% Cl and 29% Rb.", "Optical vibrations at Γ, without the longitudinal shift, in cm⁻¹: 113* (×3). Those marked * are infrared-active. With the field that a long polar wave brings, the highest frequency in any direction is 169 cm⁻¹."]}, "run_times": {"this_calculation": ["Our DFT code, PBEsol DFPT Γ-point phonons, permittivity and Born charges with their ground state (2 atoms, 5×5×5 k-mesh, 6×6×6 k-mesh for the field's response in a reduced basis): 5 s on 4 vCPUs (Intel Xeon)."]}}